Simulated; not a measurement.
{"formula": "LaPdAgSi2", "space_group": "I-4m2", "property": "plasma frequency and Fermi velocity", "method": {"name": "r²SCAN", "program": "The DFT code and BoltzTraP2 26.3.1", "known_error": "In our tests on 28 metals, its plasma frequencies missed the measured ones by 13% in the median and were mostly too high, most of all in the magnets Fe and FeSn, at 1.7 and 2.6 times the measured."}, "notes": ["BoltzTraP2 interpolated the bands from 180 irreducible k-points. The sums over the Fermi surface are at 300 K, without spin–orbit coupling. The plasma frequency is Drude's, unscreened. All electrons are taken to have one mean free path λ, which isn't calculated. Correlations that make electrons heavier are left out."], "structure": {"cell": {"a": 4.301, "c": 10.253}, "sites": [["La", "2a", 0, 0, 0], ["Pd", "2c", 0, 0.5, 0.25], ["Ag", "2d", 0, 0.5, 0.75], ["Si", "4e", 0, 0, 0.3845]], "relaxed_in": "r²SCAN", "starting_structure": "a calculated one from the Open Quantum Materials Database"}, "values": {"plasma_frequency_eV": 5.21, "rms_fermi_velocity_1e5_m_per_s": 7.35, "resistivity_times_mean_free_path_1e-16_ohm_m2": 13.6, "lowest_plasma_frequency_eV": 4.75, "highest_plasma_frequency_eV": 6.02, "resistivity_times_mean_free_path_along_best_axis_1e-16_ohm_m2": 9.89, "resistivity_times_mean_free_path_along_worst_axis_1e-16_ohm_m2": 16.8}, "ground_state": {"method": "r²SCAN", "program": "dft", "energy_above_hull_meV_per_atom": 18, "magnetic_order": "none"}, "notes_on_the_results": {"notes": ["The plasma frequency is 4.75 eV in the ab plane and 6.02 along c, with a root mean square of 5.21. On their own k-mesh, these sums have 0.36 states per eV and atom at the Fermi level.", "The resistivity times λ is 16.8 × 10⁻¹⁶ Ω m² in the ab plane and 9.89 along c, with a harmonic mean of 13.6."]}, "run_times": {"this_property": ["r²SCAN single point with band energies, 3 runs (5 atoms, 512 k-points): from 12 s (bands at 89 k-points) to 23 s (bands at 320 k-points) on 4 vCPUs (AMD EPYC), summing to 52 s.", "BoltzTraP2, band interpolation and Boltzmann transport, 2 runs (5 atoms, 3 bands): 6 s (89 irreducible k-points) and 6 s (180 irreducible k-points) on 4 vCPUs (AMD EPYC).", "Together these used 4.3 vCPU-minutes."]}}